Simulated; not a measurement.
{"formula": "Ta2VPt", "space_group": "Ama2", "property": "electric field gradients and quadrupole couplings", "method": {"name": "r²SCAN", "program": "dft", "known_error": "These runs use the DFT code's usual PAW data, as the ground state did."}, "notes": ["The gradients are for atoms at rest. Vzz is the tensor's principal value of largest size. A coupling is the size of eQVzz/h, for the isotope's tabulated quadrupole moment Q (Stone, IAEA, INDC(NDS)-0833, 2021). A site's number counts its element's sites in the structure's order.", "Spin–orbit coupling is left out, which can move the gradients at and beside Ta and Pt. In our tests it moved some heavy elements' by next to nothing, and Bi's in Bi₂Se₃ by over half.", "We haven't compared a gradient at Pt with measurement, so the known error doesn't cover it.", "The gradients are those of the magnetic state, whose order, uneven filling of the orbitals or slight distortion can give a site a gradient or an asymmetry that the structure's symmetry forbids. Where it makes a site's atoms differ, the largest is given. An NQR line leaves out the hyperfine field of that order, which would split it.", "The remaining notes are on the crystal's structure and ground state.", "r²SCAN can give a metal moments that are too large, or that the real one lacks, and can choose the wrong order."], "caution": "Some of these results are doubtful; see the notes after them.", "values": {"sites": {"Ta1": {"Vzz_1e21_V_per_m2": 13.8, "asymmetry": 0.0, "isotope": "181Ta", "quadrupole_coupling_size_MHz": 1055, "highest_NQR_line_MHz": 226}, "Ta2": {"Vzz_1e21_V_per_m2": 10.3, "asymmetry": 0.8, "isotope": "181Ta", "quadrupole_coupling_size_MHz": 787, "highest_NQR_line_MHz": 157}, "V": {"Vzz_1e21_V_per_m2": -1.33, "asymmetry": 0.1, "isotope": "51V", "quadrupole_coupling_size_MHz": 1.67, "highest_NQR_line_MHz": 0.358}, "Pt": {"Vzz_1e21_V_per_m2": -4.5, "asymmetry": 0.42, "Vzz_axis": "at 61° to its shortest bond (to Ta)"}}}, "structure": {"cell": {"a": 5.113, "b": 7.153, "c": 7.088}, "sites": [["Ta", "4a", 0, 0, 0], ["Ta", "4b", 0.25, 0.1259, 0.3869], ["V", "4b", 0.25, 0.3757, 0.1374], ["Pt", "4b", 0.25, 0.2538, 0.7585]], "relaxed_in": "r²SCAN", "starting_structure": "a calculated one from the Open Quantum Materials Database"}, "ground_state": {"method": "r²SCAN", "program": "dft", "energy_above_hull_meV_per_atom": 10, "magnetic_order": "antiferromagnetic", "kind_of_order_is_decided_in_this_method": false}, "notes_on_the_results": {"notes": ["By Löwdin's projections in the DFT code, Pt's d orbitals hold 8.74 electrons, and dxy + dx²−y² − (dxz + dyz)/2 − dz² is +0.01, with z along the axis of Vzz. These counts move charge from anions to cations, so they compare only between sites with like neighbours, and to about 0.03 electron. A positive imbalance makes Vzz more positive, but uneven p orbitals, which aren't counted, often outweigh it.", "The gradient at Pt is what is left of large parts that cancel.", "At Ta1, Ta2 and V, a coarser mesh of k-points may change the gradient by up to a quarter, or by 0.04 × 10²¹ V/m² where it is small.", "The remaining notes are on the crystal's structure and ground state.", "The magnetic order is undecided, since the lowest states are too close to rank with confidence."]}, "run_times": {"this_property": ["r²SCAN single point with electric field gradients (8 atoms, 3,072 k-points, spin-polarised): 6.2 min on 16 vCPUs (Intel Xeon).", "r²SCAN single point with electric field gradients on a coarser k-mesh as a check (8 atoms, 1,458 k-points, spin-polarised): 70 s on 16 vCPUs (Intel Xeon).", "r²SCAN single point (8 atoms, 700 k-points, spin-polarised): 2.5 min on 16 vCPUs (Intel Xeon).", "Together these used 2.6 vCPU-hours."]}}